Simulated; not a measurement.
{"formula": "Y2MgPt4Zn3", "space_group": "P-4m2", "property": "orbital make-up of the electronic states", "method": {"name": "r²SCAN, with Löwdin's projections of the states", "program": "our DFT code", "known_error": "In our tests on 61 crystals, our DFT code and VASP agreed within 0.05 eV on a centre and 1 point on a share nine times in ten, but another choice of orbitals often changes a share by 10 to 60% of itself, and typically moves a centre by 0.1 eV, or by 0.3 for an early metal's d and 0.7 for a metal's p."}, "notes": ["Our DFT code projects the states on free atoms' orbitals, made orthogonal by Löwdin's method, and our own script averages over energy, so counts and shares are approximate.", "A shell's centre is the mean energy of the middle 80% of its filled states, over all its element's atoms, and its marks are the means around their 10% and 90% points. Its count includes its share of the bonds, so a formally empty shell has one too.", "In our tests against measurement (in arXiv:1505.05245 and arXiv:2007.11150), r²SCAN put the d states of Zn and Cd 1.6 to 3.2 eV too high.", "Energies are from the Fermi level, and states are counted down to −12 eV, or −17 for Y 4d and Zn 3d. A shell may have gaps between its marks, so its centre is a mean and needn't be a level. Weight in a distant band can pull a mark far out, and the centre too.", "Densities of states are of both spins, and are converged to about 5%, except beside narrow peaks and in dips. Those at the Fermi level are averaged over about 0.1 eV, so beside a steep edge they take in its tail.", "The d shell of Y is wide enough to take in part of the neighbours' states, so its weight in the filled states and at the Fermi level can be too high.", "These states are calculated without spin–orbit coupling, which would split Pt 5d."], "caution": "Some of these results are doubtful; see the notes after them.", "values": {"filled_shells": {"Y 4d": {"electrons_per_atom": 2.1, "centre_eV": -2.87, "lower_mark_eV": -6.1, "upper_mark_eV": -0.3}, "Pt 5d": {"electrons_per_atom": 9.2, "centre_eV": -3.4, "lower_mark_eV": -5.3, "upper_mark_eV": -1.9}, "Zn 3d": {"electrons_per_atom": 10.0, "centre_eV": -7.38, "lower_mark_eV": -7.6, "upper_mark_eV": -6.6}}, "states_at_the_fermi_level_per_eV_per_atom": 0.43, "mean_states_per_eV_per_atom_in_ranges_from_the_fermi_level": {"−1.5 to 0 eV": 0.37, "−0.3 to 0 eV": 0.44, "0 to 0.3 eV": 0.44, "0 to 1.5 eV": 0.54}, "shares_at_the_fermi_level_percent": {"Y 4d": 33, "Pt 5d": 18, "Zn 3d": 1, "the rest": 48}, "states_at_the_fermi_level_per_eV_per_atom_of_its_element": {"Y 4d": 0.71, "Pt 5d": 0.2, "Zn 3d": 0.012}}, "structure": {"cell": {"a": 4.036, "c": 11.262}, "sites": [["Y", "2g", 0, 0.5, 0.2629], ["Mg", "1a", 0, 0, 0], ["Pt", "1c", 0.5, 0.5, 0.5], ["Pt", "1d", 0, 0, 0.5], ["Pt", "2g", 0, 0.5, 0.8501], ["Zn", "1b", 0.5, 0.5, 0], ["Zn", "2g", 0, 0.5, 0.6321]], "relaxed_in": "r²SCAN", "starting_structure": "a calculated one from the Alexandria database"}, "ground_state": {"method": "r²SCAN", "program": "our DFT code", "energy_above_hull_meV_per_atom": 73, "magnetic_order": "none"}, "notes_on_the_results": {"notes": ["Within 1.5 eV of the Fermi level the density of states, per eV and atom and averaged over about 0.1 eV, is highest (0.81) at +1.25 eV. Within 1.5 eV of the Fermi level it is lowest (0.24) at −0.90 eV.", "The rest of the states lies in shells that aren't named, such as most elements' outer s, or in no orbital, as between the atoms. At the Fermi level it is so large that the named shells are a poor description. Most metals' empty p shells aren't projected on, so their neighbours' counts and shares take in part of that weight."]}, "run_times": {"this_property": ["Our DFT code, r²SCAN single point with density of states (10 atoms, 324 k-points, 1,536-point k-mesh for the density of states): 18 s on 16 vCPUs (AMD EPYC)."]}}